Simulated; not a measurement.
{"formula": "CsAgRuCl6", "space_group": "C2", "property": "magnetic ordering temperature, exchange couplings and magnons", "method": {"name": "r²SCAN+rVV10 fit to collinear orders' energies, with a classical Monte Carlo", "program": "The DFT code and UppASD 6.0.2", "known_error": "On insulators in our tests, it came within a quarter of the measured ordering temperature for 8 of 17, and was mostly too high."}, "notes": ["These values belong to the calculated collinear order, which may well not be the real one, and another order would have others.", "The couplings are from the energies of collinear orders, with the relaxed crystal held. 11 runs were made, in cells of up to 36 atoms. The k-meshes have 24 to 36 points.", "The magnons are from linear spin-wave theory without anisotropy.", "The Curie–Weiss temperature is much rougher than an ordering temperature, and can have the wrong sign where couplings compete.", "A coupling's neighbours are the number of such pairs that an atom of its first site has, on average.", "With the same couplings, quantum spins S would have mean-field and Curie–Weiss temperatures (S + 1)/S times as large as these classical ones.", "The remaining notes are on the crystal's structure and ground state.", "Without a U, the gap in r²SCAN+rVV10 of a compound with moments on an open d shell can be several times too narrow.", "r²SCAN+rVV10 can choose the wrong magnetic order, or give one to a crystal that really has none."], "caution": "Some of these results are doubtful; see the notes after them.", "structure": {"cell": {"a": 6.877, "b": 11.06, "c": 7.424, "beta": 92.05}, "sites": [["Cs", "2a", 0, 0, 0], ["Ag", "2b", 0, 0.6852, 0.5], ["Ru", "2b", 0, 0.3276, 0.5], ["Cl", "4c", 0.1537, 0.4783, 0.6677], ["Cl", "4c", 0.1712, 0.1818, 0.6699], ["Cl", "4c", 0.2497, 0.3187, 0.2909]], "relaxed_in": "r²SCAN+rVV10", "starting_structure": "a calculated one from the Alexandria database"}, "values": {"neel_temperature_K": 14, "mean_field_temperature_K": 27, "curie_weiss_temperature_K": -29, "model_keeps_the_order": true, "magnon_bandwidth_meV": 7.4, "fastest_magnon_speed_km_per_s": 6.0, "slowest_magnon_speed_km_per_s": 0.97, "mean_spins_with_what_they_induce_μB": {"Ru": 2.0}, "chief_couplings": [{"pair": "Ru–Ru", "distance_Å": 6.51, "neighbours": 4, "spins": "opposed", "J_meV": -1.8}, {"pair": "Ru–Ru", "distance_Å": 6.88, "neighbours": 2, "spins": "parallel", "J_meV": -0.21}, {"pair": "Ru–Ru", "distance_Å": 7.42, "neighbours": 2, "spins": "parallel", "J_meV": 0.05}]}, "ground_state": {"method": "r²SCAN+rVV10", "program": "dft", "energy_above_hull_meV_per_atom": 80, "magnetic_order": "antiferromagnetic"}, "notes_on_the_results": {"notes": ["They are fitted to E = −Σ J e·e over pairs of unit vectors, so a positive J favours parallel spins. There are 3 couplings, out to 7.4 Å, which take in those of longer bonds. The fit misses the energies by 0.04 meV per spin, where those energies span 7.3 meV per spin.", "All of one atom's couplings add up to: Ru +6.87 meV. In such a sum each counts as positive where it favours this order. In the model, parallel spins lie 7.2 meV per spin above this order, with the structure held.", "In the model this order is stable against every small turn, so no spiral, canting or other order lies lower.", "In one direction its order has next to no stiffness, since its layers or chains are hardly coupled or since couplings cancel, and a lone layer or chain of such spins never quite orders. So the Monte Carlo's figure is only an estimate: the temperature at which the order spreads across the finite sample that was simulated, or across one of its layers. Whether and where the real crystal orders would depend on its anisotropy and on quantum fluctuations, which are left out.", "The remaining notes are on the crystal's structure and ground state.", "The crystal's relaxation began in space group P312 with 9 atoms in the primitive cell, and didn't keep that symmetry.", "The pattern of the opposed spins is in doubt, since the order that was lowest in rougher runs seems to lack a change of structure by which the ground state gained.", "Against the structure on which the magnetic orders were first compared, the lowest one's relaxation strains the crystal by up to 4.1% and shifts atoms by up to 0.33 Å.", "The ground state leaves out spin–orbit coupling, which is strong on Ru, and can change or remove the moments, and with them the order and any gap."]}, "run_times": {"this_property": ["r²SCAN+rVV10 single point, 11 runs (spin-polarised): from 25 s (18 atoms, 36 k-points) to 1.8 min (36 atoms, 3×3×3 k-mesh) on 16 vCPUs (Intel Xeon), summing to 12 min.", "UppASD, classical Heisenberg Monte Carlo temperature scan with the model's ground state and spin waves (2 spins and 8 couplings per cell, supercells of some thousands of spins): 21 s on 16 vCPUs (AMD EPYC).", "Together these used 3.3 vCPU-hours."]}}